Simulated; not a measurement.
{"formula": "CaMg4Ge3", "space_group": "P4/mmm", "property": "relaxed structure and formation energy", "method": {"name": "r²SCAN", "program": "dft", "known_error": "On alloys and other crystals with few anions or none in our tests, it missed measured formation enthalpies by 0.05 eV per atom and volumes by 1.5% on average. Its competing phases and elements may have used any of our builds. Put on one zero, their energies agreed within 0.13 meV per atom in nine of ten, but about one magnetic run in fifty ended in another state."}, "notes": ["A learned potential took the relaxation's first steps, and DFT finished it. No distortion of lower symmetry was looked for, except any that an order of spins or orbitals brings, so the crystal may be unstable against one.", "The hull is built from a list of measured and predicted phases of these elements, in the same method. Most of those were relaxed by a learned potential and then loosely by DFT, which in a few left the potential's cell as it was.", "The states at the Fermi level are averaged over about 0.1 eV.", "A label such as Ge1 counts that element's sites, in the structure's order.", "The formation energy is relative to fcc Ca, hcp Mg and diamond Ge.", "Our list of phases has no other structure of this formula, so none was compared."], "values": {"formation_energy_eV_per_atom": -0.418, "energy_above_hull_meV_per_atom": 37, "cohesive_energy_eV_per_atom": 2.99, "band_gap_eV": 0.0, "states_at_fermi_level_per_eV_per_atom": 0.17, "unenhanced_sommerfeld_coefficient_mJ_per_K2_per_mol_of_atoms": 0.4, "density_g_per_cm3": 3.37, "volume_Å3_per_atom": 21.89, "magnetic_order": "none", "dimensions_of_bonding": 3, "is_polar": false, "nearest_neighbours_Å": {"Ge–Ge": 2.5, "Mg–Ge": 2.71, "Ca–Ge": 3.4}, "neighbours": {"Ca": "8 Ge at 3.40 Å and 8 Mg at 3.57 Å", "Mg": "4 Ge (2 at 2.71 and 2 at 2.75 Å), 5 Mg (4 at 3.16 and 1 at 3.21 Å) and 2 Ca at 3.57 Å", "Ge1": "8 Mg at 2.75 Å [cube]", "Ge2": "1 Ge at 2.50 Å, 4 Mg at 2.71 Å and 4 Ca at 3.40 Å"}, "lowest_mixture_of_other_formulas": [{"formula": "Mg2Ge", "space_group": "Fm-3m", "share_of_atoms": 0.625, "formation_energy_eV_per_atom": -0.351, "structure_is_from": "the Materials Project"}, {"formula": "CaMgGe", "space_group": "Pnma", "share_of_atoms": 0.25, "formation_energy_eV_per_atom": -0.661, "structure_is_from": "the Materials Project"}, {"formula": "CaGe2", "space_group": "R-3m", "share_of_atoms": 0.125, "formation_energy_eV_per_atom": -0.56, "structure_is_from": "the Materials Project"}], "energy_above_that_mixture_meV_per_atom": 37}, "structure": {"cell": {"a": 4.467, "c": 8.778}, "sites": [["Ca", "1a", 0, 0, 0], ["Mg", "4i", 0, 0.5, 0.3172], ["Ge", "1b", 0, 0, 0.5], ["Ge", "2h", 0.5, 0.5, 0.1424]], "relaxed_in": "r²SCAN", "before_relaxation": {"source": "a guess, made by putting other elements into another crystal's structure, and relaxing or resizing it with learned potentials", "space_group": "P4/mmm", "cell": {"a": 4.461, "c": 8.717}, "sites": [["Ca", "1a", 0, 0, 0], ["Mg", "4i", 0, 0.5, 0.3175], ["Ge", "1b", 0, 0, 0.5], ["Ge", "2h", 0.5, 0.5, 0.1424]]}}, "notes_on_the_results": {"notes": ["The relaxed crystal is itself among the listed phases, one built by analogy with a form of BaMg₄Ge₃.", "No moments survive from a start with parallel spins.", "It has no gap, as the valence and conduction bands overlap, by at least 0.62 eV."]}, "run_times": {"relaxation_and_ground_state": ["The learned potential PET-MAD, first guess at the structure, which DFT may not use (8 atoms): 10 s on 4 vCPUs (AMD EPYC).", "r²SCAN single point, 4 runs (8 atoms): from 6 s (192 k-points, light settings) to 14 s (486 k-points) on 4 vCPUs (AMD EPYC), summing to 43 s.", "r²SCAN relaxation (8 atoms, 216 k-points, 5 steps): 18 s on 4 vCPUs (AMD EPYC).", "r²SCAN single point with band energies, 2 runs (8 atoms, 294 k-points): 9 s (bands at 10 k-points) and 15 s (bands at 126 k-points) on 4 vCPUs (AMD EPYC).", "r²SCAN single point with band energies (8 atoms, 294 k-points, bands at 369 k-points): 8 s on 16 vCPUs (AMD EPYC).", "Together these used 8.5 vCPU-minutes."]}}